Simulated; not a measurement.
{"formula": "Hf3ZrO8", "space_group": "P-1", "property": "Seebeck coefficient against doping and temperature", "of": {"carriers": "electrons"}, "method": {"name": "Boltzmann equation at a constant relaxation time, on HSE06's bands with spin–orbit coupling, as our own script fitted them to its levels and r²SCAN's", "program": "The DFT code and BoltzTraP2 26.3.1", "known_error": "In our only tests with gaps over 1 eV in r²SCAN, on three oxides and TiCoSb, whose gaps reach 2.2 eV, it fell short of all 14 measured coefficients, typically by a third. Our checks add no k-points between the lines that a note describes, so a value can occasionally be off by several times what they show, above all where many bands cross near an edge, as in a supercell."}, "notes": ["Each mass is that of one parabolic band with as many electrons and the same conductivity or Seebeck coefficient.", "The values without an axis are for grains of all orientations side by side. In so low a symmetry the axes are the conductivity's principal ones, which are found anew at each doping and temperature.", "While one sign of carrier conducts, the coefficient depends on how the relaxation time changes with energy, and not on its length. The second set of values has scattering in proportion to the density of states, which in doped crystals missed measurements by more, nearly always falling short, and sometimes had the wrong sign.", "The highest power factor is sought among the dopings of 10¹⁷ to 10²¹ per cm³ that give the coefficient the carriers' own sign, and leave the Fermi level within 0.5 eV of the gap.", "Doping only moves the Fermi level in the static crystal's bands, which is crude at 10²¹ per cm³. Phonon drag and polarons are left out, and whether the crystal can be so doped or so heated isn't calculated.", "The remaining notes are on the crystal's structure and ground state.", "The gap in r²SCAN is typically 20 to 30% too narrow, by our tests."], "values": {"net_doping_per_cm3": [1e+18, 1e+19, 1e+20, 1e+21], "seebeck_coefficient_microvolt_per_K": {"300 K": [-580, -382, -195, -62], "600 K": [-676, -478, -284, -116], "900 K": [-732, -534, -337, -156]}, "seebeck_coefficient_with_scattering_by_density_of_states_microvolt_per_K": {"300 K": [-526, -330, -145, -25], "600 K": [-615, -417, -223, -63], "900 K": [-668, -470, -274, -98]}, "seebeck_coefficient_by_axis_microvolt_per_K": {"best conducting": {"300 K": [-584, -386, -199, -68], "600 K": [-683, -485, -290, -123], "900 K": [-739, -540, -344, -162]}, "second": {"300 K": [-570, -373, -185, null], "600 K": [-657, -459, -264, -95], "900 K": [-710, -512, -316, -136]}, "third": {"300 K": [-599, -402, -214, -80], "600 K": [-704, -506, -310, -132], "900 K": [-756, -558, -361, -173]}}, "conductivity_over_relaxation_time_1e18_per_ohm_m_s": {"300 K": [0.018, 0.18, 1.7, 14], "600 K": [0.015, 0.15, 1.5, 13], "900 K": [0.013, 0.13, 1.3, 12]}, "conductivity_over_relaxation_time_by_axis_1e18_per_ohm_m_s": {"best conducting": {"300 K": [0.027, 0.27, 2.6, 23], "600 K": [0.024, 0.24, 2.4, 22], "900 K": [0.022, 0.22, 2.2, 20]}, "second": {"300 K": [0.021, 0.21, 2.0, 13], "600 K": [0.016, 0.16, 1.6, 11], "900 K": [0.013, 0.13, 1.2, 9.9]}, "third": {"300 K": [0.0049, 0.049, 0.5, 5.5], "600 K": [0.0052, 0.052, 0.52, 5.2], "900 K": [0.0051, 0.051, 0.51, 4.9]}}, "fermi_level_above_the_conduction_band_bottom_eV": {"300 K": [-0.11, -0.05, 0.02, 0.16], "600 K": [-0.28, -0.16, -0.03, 0.14], "900 K": [-0.47, -0.29, -0.11, 0.11]}, "conductivity_mass_in_electron_masses": {"300 K": [1.6, 1.6, 1.7, 2.0], "600 K": [1.8, 1.8, 1.9, 2.2], "900 K": [2.1, 2.1, 2.2, 2.4]}, "seebeck_mass_in_electron_masses": {"300 K": [2.0, 2.0, 2.0, 2.1], "600 K": [2.1, 2.1, 2.1, 2.2], "900 K": [2.1, 2.1, 2.1, 2.2]}, "highest_power_factor_over_relaxation_time_1e10_W_per_m_K2_s": {"300 K": 7.1, "600 K": 18, "900 K": 28}, "doping_at_that_power_factor_per_cm3": {"300 K": 3e+20, "600 K": 6e+20, "900 K": 1e+21}, "seebeck_coefficient_at_that_power_factor_microvolt_per_K": {"300 K": -132, "600 K": -147, "900 K": -159}, "gap_of_these_bands_eV": 5.51}, "structure": {"cell": {"a": 5.124, "b": 5.304, "c": 10.385, "alpha": 89.94, "beta": 89.92, "gamma": 80.54}, "sites": [["Hf", "2i", 0.2232, 0.2082, 0.4791], ["Hf", "2i", 0.2236, 0.2084, 0.9794], ["Hf", "2i", 0.2244, 0.7089, 0.7712], ["Zr", "2i", 0.224, 0.7088, 0.2711], ["O", "2i", 0.0497, 0.9791, 0.1281], ["O", "2i", 0.0504, 0.4769, 0.1206], ["O", "2i", 0.0526, 0.9777, 0.6284], ["O", "2i", 0.0536, 0.4797, 0.6207], ["O", "2i", 0.4289, 0.3458, 0.8335], ["O", "2i", 0.4303, 0.342, 0.3333], ["O", "2i", 0.4306, 0.844, 0.4175], ["O", "2i", 0.4314, 0.8451, 0.9164]], "relaxed_in": "r²SCAN", "starting_structure": "an ordered model of a disordered alloy, made by putting other elements into a structure from the Materials Project or the Crystallography Open Database and relaxing it with the learned potential PET-OMat"}, "ground_state": {"method": "r²SCAN", "program": "dft", "energy_above_hull_meV_per_atom": 0, "magnetic_order": "none"}, "notes_on_the_results": {"notes": ["The bands are r²SCAN's, corrected by a fit to HSE06's own levels at 40 k-points. Near the edges the fit misses a point that is left out of it by about 1 meV, on average.", "The bands have a gap of 5.51 eV, against a gap of 4.43 eV in r²SCAN with spin–orbit coupling.", "Within 0.3 eV of their bottom, the conduction bands have minima at the zone-boundary point k = (0.5, 0, 0) (one valley), at a point near k = (−0.4, 0.29, 0.47) (2 valleys, 0.22 eV higher) and at the zone-boundary point k = (0.5, 0.5, 0) (one valley, 0.28 eV higher). Here k is in the reciprocal axes of the conventional cell. Valleys with a barrier of under 15 meV between them count as one. Where two bands cross, the interpolation can make the crossing look like a valley.", "The sums count the calculated bands' states within 1.2 eV of the band edges, with BoltzTraP2's limit on the Fermi function's argument (fd._FD_XMAX) set to 60. For the second set, our script finds the mean squared velocity at each energy in bins of 0.005 meV, on up to eight randomly shifted k-meshes.", "BoltzTraP2 interpolated the bands from 1,652 k-points that symmetry leaves distinct, and misses further points near the edges by about 1 meV. The crystal's lattice planes lie up to 10.4 Å apart, so each k-point near a band edge was put on a line of 16 across the zone, at right angles to those planes. As a check, the sums were repeated with lines of half as many, and with a Fourier series that is smoother from one line to the next, each time with other random shifts. That changes the given tables of Seebeck coefficients and conductivities by 5% or less, with a coefficient's size taken as at least 86 μV/K and at most 500. Any that it changes by over 5%, or doesn't give, is null, as is an axis's coefficient wherever its conductivity is. So is any mass or power factor that rests on one, or itself changes by over 10%, or whose best doping isn't settled."]}, "run_times": {"this_property": ["r²SCAN+SOC single point with band energies, 33 runs (24 atoms, 40 k-points): from 24 s (bands at 10 k-points) to 9.7 min (bands at 55 k-points) on 16 vCPUs, summing to 62 min.", "Gaussian-process model of a hybrid's correction to the bands, 3 runs: 3 to 5 s each on 4 vCPUs (AMD EPYC), summing to 13 s.", "HSE06+SOC single point with band energies, 5 runs (24 atoms, 16 k-points, bands at 6 k-points, light settings): 89 s to 10 min each on 32 vCPUs, summing to 17 min.", "BoltzTraP2, band interpolation and Boltzmann transport, 3 runs (24 atoms, 19 bands): from 19 s (828 irreducible k-points) to 49 s (1,652 irreducible k-points) on 4 vCPUs (AMD EPYC), summing to 1.9 min.", "BoltzTraP2, band interpolation and search for valleys (24 atoms, 19 bands, 338 irreducible k-points): 2 s on 4 vCPUs (AMD EPYC).", "Together these used 25 vCPU-hours."]}}